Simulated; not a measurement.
{"formula": "YCoB5O10", "space_group": "P2_1/c", "property": "refractive index and optical absorption", "method": {"name": "r²SCAN+U by independent particles, moved to HSE06's gap, without excitons, local fields, phonons or spin–orbit coupling", "program": "dft", "known_error": "We have no test on magnets, and in our tests on 54 other crystals with direct gaps over 1.2 eV, it missed the refractive index measured below the gap by 3% on average."}, "notes": ["In a magnet one shift for all transitions is crude, and those within an ion's own shell, which colour many such crystals, are missing.", "The onsets share the error of HSE06's gap. In our tests on 44 magnetic insulators of 3d metals, HSE06 missed the measured gap, mostly an edge of absorption, by 0.7 eV on average, and was usually too wide.", "Coordinates of k are in the reciprocal axes of the conventional cell.", "The remaining notes are on the crystal's structure and ground state.", "In our tests on oxides, the gap in r²SCAN with a U missed measured ones by 0.5 eV on average, and was about as often too wide as too narrow.", "r²SCAN+U can choose the wrong magnetic order, or give one to a crystal that really has none."], "caution": "The crystal's structure or ground state is in some doubt; see the notes after the results.", "structure": {"cell": {"a": 8.539, "b": 7.595, "c": 12.262, "beta": 130.3}, "sites": [["Y", "4e", 0.0564, 0.1846, 0.2405], ["Co", "4e", 0.4697, 0.5958, 0.8701], ["B", "4e", 0.085, 0.6745, 0.6035], ["B", "4e", 0.1511, 0.6006, 0.9919], ["B", "4e", 0.278, 0.0322, 0.0558], ["B", "4e", 0.3392, 0.5742, 0.2547], ["B", "4e", 0.4769, 0.1878, 0.9107], ["O", "4e", 0.0247, 0.7301, 0.9784], ["O", "4e", 0.0964, 0.1098, 0.9195], ["O", "4e", 0.1135, 0.5531, 0.8715], ["O", "4e", 0.1929, 0.7069, 0.2287], ["O", "4e", 0.2302, 0.5277, 0.6474], ["O", "4e", 0.3126, 0.0911, 0.8013], ["O", "4e", 0.3076, 0.5328, 0.1231], ["O", "4e", 0.3281, 0.6255, 0.5097], ["O", "4e", 0.4216, 0.1519, 0.4279], ["O", "4e", 0.4554, 0.1483, 0.1387]], "relaxed_in": "r²SCAN+U (U = 2.3 eV on Co)", "starting_structure": "a measured one from the Crystallography Open Database"}, "values": {"refractive_index_at_long_wavelengths": 1.75, "electronic_permittivity": 3.06, "refractive_index_at_589_nm": 1.76, "refractive_index_at_589_nm_by_polarisation": {"at 13° from a": 1.74, "along b": 1.77, "at 53° from c": 1.78}, "birefringence_at_long_wavelengths": 0.038, "birefringence_at_589_nm": 0.039, "abbe_number": 70, "onset_of_direct_absorption_at_1_per_μm_eV": 5.06, "onset_above_band_gap_eV": 0.01, "onset_of_direct_absorption_at_10_per_μm_eV": 7.71, "direct_absorption_at_589_nm_per_μm": 0, "efficiency_of_an_ideal_solar_cell_0.5_μm_thick_by_direct_absorption_percent": 0.0}, "ground_state": {"method": "r²SCAN+U", "program": "dft", "energy_above_hull_meV_per_atom": 0, "magnetic_order": "ferromagnetic", "kind_of_order_is_decided_in_this_method": false}, "notes_on_the_results": {"notes": ["Every transition is moved up by 1.12 eV, which makes the least direct gap 5.06 eV, as in HSE06. That is also its band gap.", "The transition across r²SCAN+U's least direct gap, at a point near k = (0.4, 0, −0.22), is weak: its Kane energy 2|p|²/m is 0.02 eV, as a mean over polarisations. Several states lie at each end, and the Kane energy is summed over those at one end. No transition at that point up to 3.0 eV higher has a mean Kane energy of 1 eV.", "Some polarisation reaches 1 per μm at 5.06 eV, and each has done so by 5.70 eV. But they don't all reach it at once until 5.95 eV.", "Up to 12 eV, the mean ε₂, smoothed, has a peak of 3.5 at 10.4 eV.", "The remaining notes are on the crystal's structure and ground state.", "The magnetic order is undecided, since the lowest states are too close to rank with confidence."]}, "run_times": {"this_property": ["HSE06 single point with band energies (68 atoms, 12 k-points, bands at 10 k-points, spin-polarised): 3.5 min on 32 vCPUs (AMD EPYC).", "r²SCAN+U single point with independent-particle optics, 2 runs (68 atoms, 75 k-points, spin-polarised): 3.7 min (1 k-point for the optics, 139 empty bands) and 40 min (194 empty bands) on 16 vCPUs (AMD EPYC).", "Together these used 14 vCPU-hours."]}}